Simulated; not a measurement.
{"film": "amorphous InGaZnO₄ (cooled at 3 K/ps)", "defect": "one added H", "series": "Added H atoms in amorphous InGaZnO₄ (cooled at 3 K/ps), from site to site", "method": "Plane-wave PAW DFT in our DFT code, at the one k-point (¼, ¼, ¼) and at the film's own fixed lattice. r²SCAN found the structures, with the middle of a smooth cutoff at 330 eV in the searches and then at 540 eV. HSE06, DD-PBE0 and HISS are single points at those structures, at 510 eV. DD-PBE0 has 1/ε∞ = 0.275 of exact exchange, by the film's calculated ε∞, and HISS is a double range-separated hybrid. An even number of electrons was relaxed without spin, and then tested for a lower magnetic state in r²SCAN, but in the hybrids only at saddles with a narrow gap. \"HSE06, relaxed\" is no single point, but has each structure converged again in HSE06. At each charge DFT relaxed starting structures about the site, and for a full shell that stayed there a learned potential proposed more. The lowest form at the site was taken, which needn't be the lowest in the cell. Where hops were searched, it then settled, step by step, into any lower minimum that it reaches with its electrons kept, either over less than 0.2 eV or, if that minimum is no hop away, by a way no higher than its lowest hop. Values are for the settled form unless they say otherwise. H was searched throughout one sphere, of radius 3.5 Å about an O, so its forms lie at different places. At +1 it's a hydroxyl. At −1 it was searched as H⁻ on metal, and separately as a hydroxyl beside two electrons that metals trap within 4.2 Å of the H, and a level takes the lower of those in each method unless it says otherwise. That second search mostly began by drawing two metals together as the O between them made way. It had no learned potential, hops or settling, so how fast its form arises is unknown, and charge 0 wasn't started from it. A formation energy has the Fermi level at the conduction edge, counts O from ½O₂ and H from ½H₂ at rest, and has Kumagai and Oba's correction for a charge's images. A level (q/q′) is the Fermi level at which those charges tie. Levels are counted from the same method's conduction edge in the perfect cell, with its atoms at rest, so a negative one is in the gap and a positive one in the band. That edge is at Γ, from a 2×2×2 mesh. Electrons that spread over more than a quarter of the atoms are the band's, and give no value. Atoms' shares and charges, lengths and harmonic wavenumbers are r²SCAN's. A free energy adds the ideal gas and three modes for each atom that comes or goes, and no other change in the film's vibrations or edges. To see whether the glass itself had relaxed, each full shell's form was undone, with any missing O put back in the best of up to 25 holes. A form one hop away wasn't, and may include such a gain. It's the end of one of the lowest few hops, and others may end lower. In, Ga and Zn count as bonded to O within 2.65, 2.35 and 2.5 Å, and to H within 2.45, 2.2 and 2.25. A bond to O is broken or made if it passes that by 0.15 Å on both sides. Coordinates are in Å from the O, the vacant site, the H or the middle of two H.", "film's_making": "The film is modelled by 8 cubic, periodic and stoichiometric cells of 168 atoms, with no surface and no hydrogen of their own. A learned potential cooled each from a melt, at 3 K/ps from 1,900 to 700 K, at no pressure. r²SCAN relaxed the cells to zero pressure, though a cube keeps a shear stress of about 1 GPa, and aged them: it put a vacancy (neutral, and +2) or a proton at each O, or a hydride beside each metal atom, relaxed, undid that and relaxed again, and kept any form that was over 0.04 eV lower with no O–O or metal–metal bond. A wider search can still find lower ones. A sputtered or ALD film isn't made so, and its structure may differ.", "known_errors": "At 34 sites r²SCAN's search was repeated with twice the effort and another seed. Of their 60 forms, 49 kept their energy within 0.05 eV. Seven came out lower, by up to 0.4 eV (about 30% of r²SCAN's gap), and four higher, by up to 0.75. Forms in five compositions were relaxed again in cells eight times as large, in r²SCAN at the lower cutoff and with no new search. Some bare vacancies then gave their electrons to the band, and fell by 0.4 to 1.5 eV (30% of r²SCAN's gap or more), so the small cell can hold forms that a film wouldn't. They were all three neutral ones whose filled level lay within 0.3 eV of the conduction edge, three of 13 from there to 0.7, and seven of nine at +1 within 0.6, but none of 13 deeper forms. With electrons kept at the defect, 39 levels moved by 0.05 eV (root mean square; 4% of that gap), and 81 formation energies by 0.06, but 20 others, in which more than five atoms move over 0.5 Å, by 0.18 (15%). At the same structures, 16 r²SCAN levels differed in VASP by 0.04 eV, and 40 formation energies by 0.07 (root mean squares; 3 and 5% of the gap). From each method's conduction edge, 29 levels lay on average 0.57 eV higher in r²SCAN than in the RPA with G₀W₀'s edge, and 0.40 higher in HSE06 (19 and 14% of G₀W₀'s gap). DD-PBE0's and HISS's differed from the RPA's by 2 and 5% of it (root mean squares), though their gaps are 17% wider. Those tests were made before the hydroxyl was searched at −1. With about twice the starts its energy stayed within 0.05 eV at 17 of 24 sites, fell at six, by up to 0.3 eV (about 25% of r²SCAN's gap), and rose at one, by 0.4. A site then also starts from the whole cell's other minima, which lowered about one in eight, by a median of 0.3 eV and up to 1.2. Others may be missed by as much. In cells eight times as large, 20 forms with two electrons trapped beside one H were relaxed again too. Five of the nine whose filled level lay over r²SCAN's conduction edge or within 0.3 eV of it gave them to the band, but none of 11 deeper ones. With their electrons kept, their levels moved by 0.05 eV (root mean square; 3% of r²SCAN's gap). With the hydroxyl, 13 r²SCAN levels differed in VASP by 0.02 eV (2% of the gap), and 11 lay on average 0.57 eV over the RPA's, HSE06's 0.36 over, DD-PBE0's 0.04 under and HISS's 0.06 over (19, 12, 1 and 2% of G₀W₀'s gap). The correction for images puts its whole charge at the H, which by a model of two point charges lowers its level by about 0.02 eV.", "lab_check": "We found no measured thermodynamic level or formation energy of this defect in an amorphous film, so those and their trends with composition are unchecked. r²SCAN and HSE06 make H a shallow donor in crystalline ZnO, In₂O₃ and β-Ga₂O₃, as H or muonium is observed to be, while DD-PBE0 and HISS put its (+1/−1) level 0.3 eV under β-Ga₂O₃'s conduction edge. In dense amorphous InGaZnO₄ each method makes the lowest H⁺ stabler than the lowest H⁻ up to the conduction edge, in all eight cells, and in HSE06 no neutral atom was stable at any of 58 sites, as measured carriers and muons imply. A hydroxyl beside two trapped electrons, which was searched after that check, is stabler than the cell's lowest H⁺ at the edge in one of them in DD-PBE0 and HISS, and in none in r²SCAN or HSE06. With no bar set, H⁻'s filled level there (at the 50 or so sites where it stood out from the valence band) was on average 27% shallower in HSE06 than a measured state that grows with H but may be OH's, and 3 to 6% deeper in HISS and DD-PBE0. Five of hydrogen's harmonic wavenumbers in crystalline ZnO and In₂O₃ were 5.3% from measured ones in r²SCAN (root mean square, with the stretches' anharmonicity taken out), which just misses our bar of 5%. HSE06's gap of amorphous InGaZnO₄ is 21% under measured ones, and DD-PBE0's and HISS's are 8 to 9% over.", "cell": {"atoms": "In24 Ga24 Zn24 O96", "side_Å": 12.88, "film's_density_g/cm³": 5.88}, "site": "cell 5, site 112, an O that was chosen at random, apart from its cell's others", "cell's_gap_eV": {"r²SCAN": 1.35, "HSE06": 2.49, "DD-PBE0": 3.43, "HISS": 3.4, "HSE06, relaxed": 2.57}, "calculated_static_permittivity_in_the_correction": 12.8, "charges": [{"charge": "+1", "starting_structures": "54, of which 8 went to another place or bonding", "hydrogen_is": "a hydroxyl", "hydrogen": [{"nearest_O_Å": 0.973, "next_O_Å": 2.37, "between_those_O_Å": 3.26, "nearest_O's_metals": "Zn at 2.05 Å (5 O), Zn at 2.08 Å (5 O), In at 2.34 Å (5 O)", "Bader_charge_e": 0.58}], "from_the_chosen_site_Å": 3.45, "film's_change": {"furthest_move": "Zn by 1.13 Å", "move_over_0.5_Å": "1 Zn and 1 O", "bonds_broken": "1 Zn–O", "bonds_made": "1 Zn–O"}, "atoms_within_3.5_Å_xyz": "H 0.00 0.00 0.00; O -0.15 -0.96 -0.04; O 1.19 1.96 -0.57; Zn -2.07 -1.15 -0.74; Zn -0.67 -1.74 1.81; In 2.09 -1.63 0.01; O -1.36 1.99 1.14; O 1.44 -1.24 2.08; Zn 0.54 2.50 1.26; Zn 0.59 -0.29 -2.95; O -1.30 -0.44 -2.72; O 2.05 -1.16 -1.97; O 0.46 1.47 3.01; O -3.27 0.41 -1.07; Ga -2.13 1.07 2.52; O -2.58 -2.16 0.87; Ga 1.88 0.33 2.93", "H's_wavenumbers_cm⁻¹": [3631, 912, 684], "formation_energy_eV": {"r²SCAN": -1.04, "HSE06": -0.83, "DD-PBE0": -0.44, "HISS": -0.46, "HSE06, relaxed": -0.78}, "of_which_the_images'_correction_in_r²SCAN_eV": 0.1}, {"charge": "0", "searched_without": "any start from the hydroxyl beside trapped electrons, which with one electron may be a form too, and the lowest", "starting_structures": "2, of which 1 gave electrons to the conduction band", "hydrogen_is": "H on metal", "hydrogen": [{"nearest_O_Å": 2.482, "its_metals": "Zn at 1.70 Å (4 O), Zn at 1.83 Å (5 O)", "Bader_charge_e": -0.21}], "from_the_chosen_site_Å": 2.97, "film's_change": {"furthest_move": "O by 1.16 Å", "move_over_0.5_Å": "2 O and 1 In", "bonds_broken": "1 Zn–O", "bonds_made": "1 In–O, 1 Ga–O and 1 Zn–O"}, "formation_energy_eV": {"r²SCAN": 1.95, "HSE06": 2.44, "DD-PBE0": 2.49, "HISS": 2.67, "HSE06, relaxed": 2.42}}, {"charge": "−1", "searched_as": "H⁻ on metal", "starting_structures": "45, of which 8 went to another place or bonding and 7 gave electrons to the conduction band", "hydrogen_is": "H on metal", "hydrogen": [{"nearest_O_Å": 2.733, "its_metals": "Zn at 1.65 Å (4 O), Zn at 1.82 Å (5 O)", "Bader_charge_e": -0.43}], "from_the_chosen_site_Å": 3.05, "film's_change": {"furthest_move": "O by 1.41 Å", "move_over_0.5_Å": "2 O and 1 In", "bonds_broken": "1 Ga–O and 1 Zn–O", "bonds_made": "1 In–O, 2 Ga–O and 1 Zn–O"}, "atoms_within_3.5_Å_xyz": "H 0.00 0.00 0.00; Zn -1.36 -0.42 -0.82; Zn 0.08 -1.28 1.29; O -2.03 -1.72 0.61; O 1.11 -2.49 -0.22; O -0.93 -0.21 2.69; O 2.23 -0.81 1.69; O -0.71 2.71 0.93; O -0.57 0.17 -2.92; Ga -1.35 1.54 2.19; O -2.61 1.02 -1.33; O 1.91 2.54 -0.90; Zn 1.22 2.99 0.91; Zn 1.32 0.30 -3.09; In 3.07 -1.60 -0.30; O -1.92 -2.04 -2.09", "H's_wavenumbers_cm⁻¹": [1446, 1025, 617], "highest_filled_Kohn–Sham_level_with_over_8%_on_H,_where_near_or_over_the_valence_edge_eV": {"r²SCAN": -1.04, "HSE06": -2.03, "DD-PBE0": -2.94, "HISS": -2.83, "HSE06, relaxed": -2.08}, "formation_energy_eV": {"r²SCAN": 0.86, "HSE06": 0.78, "DD-PBE0": 0.37, "HISS": 0.4, "HSE06, relaxed": 0.74}, "of_which_the_images'_correction_in_r²SCAN_eV": 0.1, "to_add_for_a_free_energy_eV": {"for its H, against 0.05 bar of H₂": {"100 °C": 0.31}}}, {"charge": "−1", "searched_as": "a hydroxyl beside two trapped electrons", "starting_structures": "95, of which 44 gave electrons to the conduction band, 12 went to another place or bonding and 5 trapped their charge elsewhere in the film", "hydrogen_is": "a hydroxyl", "hydrogen": [{"nearest_O_Å": 0.972, "next_O_Å": 2.17, "between_those_O_Å": 3.11, "nearest_O's_metals": "Zn at 2.04 Å (5 O), Ga at 2.06 Å (5 O), Zn at 2.15 Å (6 O)", "Bader_charge_e": 0.59}], "trapped_electrons": {"of_the_highest_filled_level": "In with 3 O has 20% (and gains 0.82 e), Zn with 3 O has 11% (and gains 0.28 e), Ga with 5 O has 4% (and gains 0.09 e)", "closest_of_those_metals": "In–Zn at 2.75 Å, against 3.60 in the perfect film"}, "from_the_chosen_site_Å": 3.36, "film's_change": {"furthest_move": "O by 2.18 Å", "move_over_0.5_Å": "3 O, 2 In and 1 Ga", "bonds_broken": "2 In–O, 3 Ga–O and 3 Zn–O", "bonds_made": "1 In–O, 3 Ga–O and 3 Zn–O"}, "atoms_within_3.5_Å_xyz": "H 0.00 0.00 0.00; O -0.73 -0.46 0.44; O 1.27 1.56 -0.81; Zn 0.41 2.36 0.87; Zn -2.03 -1.43 -0.80; Ga -1.57 0.40 2.11; O 0.45 1.03 2.53; Zn -0.39 -2.32 1.46; O 1.70 -1.74 1.72; O -1.08 -0.84 -2.74; Ga 1.96 -0.11 2.55; In -2.18 2.40 -0.05; Zn 0.78 -0.67 -3.09; O 0.56 -3.37 -0.16; O 2.21 -1.58 -2.09", "H's_wavenumbers_cm⁻¹": [3607, 951, 689], "trapped_electrons'_Kohn–Sham_level_eV": {"r²SCAN": -0.87, "HSE06": -1.56, "DD-PBE0": -2.42, "HISS": -2.17, "HSE06, relaxed": -1.59}, "formation_energy_eV": {"r²SCAN": 0.87, "HSE06": 0.79, "DD-PBE0": 0.42, "HISS": 0.66, "HSE06, relaxed": 0.75}, "of_which_the_images'_correction_in_r²SCAN_eV": 0.09, "relaxed_at_+1,_in_r²SCAN_at_the_lower_cutoff": {"over_the_form_given_at_+1_eV": 1.78, "film's_furthest_atom_from_its_first_place_Å": 1.28}}], "level_(+1/−1)_from_the_conduction_edge_eV": {"r²SCAN": 0.95, "HSE06": 0.81, "DD-PBE0": 0.4, "HISS": 0.43, "HSE06, relaxed": 0.76}, "that_level_with_each_form_at_−1_eV": {"searched as H⁻ on metal": {"r²SCAN": 0.95, "HSE06": 0.81, "DD-PBE0": 0.4, "HISS": 0.43, "HSE06, relaxed": 0.76}, "searched as a hydroxyl beside two trapped electrons": {"r²SCAN": 0.96, "HSE06": 0.81, "DD-PBE0": 0.43, "HISS": 0.56, "HSE06, relaxed": 0.77}}, "stable_charge_at_the_conduction_edge,_before_any_hop": {"r²SCAN": "+1", "HSE06": "+1", "DD-PBE0": "+1", "HISS": "+1", "HSE06, relaxed": "+1"}, "those_methods_agree_on_it": true, "notes": ["In the first form at −1, the film doesn't go back once the defect is undone, but in r²SCAN stays 0.29 eV over where it began.", "In the second form at −1, the film doesn't go back once the defect is undone, but in r²SCAN stays 0.29 eV over where it began."], "note_on_the_runs": "A run of rough relaxations has up to four, with the time of all and the steps of the longest.", "run_times": ["rough r²SCAN relaxations of a search, in our DFT code, 31 runs (168 to 169 atoms): 42 to 644 s each on 8 vCPUs (AMD EPYC, Intel Xeon).", "relaxations with a learned potential, and not DFT, 2 runs (169 atoms): 6 to 7 s each on one shared H100.", "r²SCAN relaxation and single point, in our DFT code, 8 runs (168 to 169 atoms): 179 to 469 s each on 8 vCPUs (AMD EPYC, Intel Xeon).", "single points in HSE06, DD-PBE0, HISS, with the search for lower states, in our DFT code, 4 runs (168 to 169 atoms): 40 to 165 s each on one H200.", "HSE06 relaxation and single point, in our DFT code, 4 runs (168 to 169 atoms): 21 to 56 s each on one H200.", "r²SCAN force constants by finite differences, in our DFT code, 3 runs (169 atoms): 213 to 1,135 s each on 8 vCPUs (AMD EPYC, Intel Xeon).", "the molecule H₂ in each method, in our DFT code (2 atoms): 149 s on 8 vCPUs (AMD EPYC).", "rough r²SCAN relaxations of a search, in our DFT code, 26 runs (168 to 169 atoms): 179 to 2,507 s each on 4 vCPUs (AMD EPYC, Intel Xeon).", "single points in HSE06, DD-PBE0, HISS, with the search for lower states, in our DFT code (169 atoms): 41 s on one H100.", "HSE06 relaxation and single point, in our DFT code (169 atoms): 39 s on one H100.", "single points in r²SCAN, HSE06, DD-PBE0, HISS, with the search for lower states, in our DFT code (168 atoms): 118 s on one H200.", "single points in HSE06, with the search for lower states, in our DFT code (168 atoms): 39 s on one H200."]}